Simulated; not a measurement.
{"formula": "BaO", "space_group": "Fm-3m", "property": "relaxed structure and ground state", "method": {"name": "rev-vdW-DF2", "program": "VASP 6.6.1", "in_general": "The crystal is relaxed with density functional theory in VASP, a plane-wave PAW code, using rev-vdW-DF2, a nonlocal van der Waals functional, with spin. DFT starts from a learned potential's guess (PET-MAD or PET-OMat) where that lies near the starting structure, and from the starting structure too where the guess goes far. A few collinear magnetic orders are tried wherever a moment survives, and the relaxation keeps the starting symmetry unless such an order lowers it. All this is at 0 K, for perfectly ordered crystals, without zero-point energy, spin–orbit coupling or a Hubbard U. VASP gives the energies, forces and stresses, and our own optimiser moves the atoms and the cell, with the stress corrected for the finite cutoff."}, "values": {"volume_Å3_per_atom": 21.14, "density_g_per_cm3": 6.02, "formation_energy_eV_per_atom": -2.732, "band_gap_eV": 1.98, "least_direct_gap_eV": 1.98, "magnetic_order": "none"}, "structure": {"cell": {"a": 5.53}, "sites": [["Ba", "4a", 0, 0, 0], ["O", "4b", 0.5, 0.5, 0.5]], "relaxed_in": "rev-vdW-DF2", "starting_structure": "a measured one from the Crystallography Open Database", "before_relaxation": {"space_group": "Fm-3m", "cell": {"a": 5.523}, "sites": [["Ba", "4a", 0, 0, 0], ["O", "4b", 0.5, 0.5, 0.5]]}}, "measured": ["Measured at an unlisted temperature: a = 5.523 Å (Wyckoff, Crystal Structures, volume 1, 1963; COD 9008599). That cell is probably in the old kX units, and so may be 0.2% too short. The relaxed volume is 0.4% larger."], "notes_on_the_results": {"notes": ["Relaxed BaO: space group Fm-3m, 2 atoms in the primitive cell, 21.14 Å³ per atom, 6.02 g/cm³", "Neighbours: Ba has 6 O at 2.77 Å [BaO₆ octahedron]. O has 6 Ba at 2.77 Å. The shortest Ba–Ba distance is 3.91 Å.", "Formation energy: −2.732 eV per atom, from bcc Ba (space group Im-3m) and O₂ molecules.", "Magnetism: no moments survive from a start with parallel spins.", "Band gap (rev-vdW-DF2): 1.98 eV, direct, at X."]}, "run_times": {"this_calculation": ["The learned potential PET-MAD, first guess at the structure, which DFT may not use (2 atoms): 9 s on 4 vCPUs (AMD EPYC).", "VASP, rev-vdW-DF2 single point, 2 runs (2 atoms): 17 s (5×5×5 k-mesh, spin-polarised, light settings) and 35 s (8×8×8 k-mesh) on 16 vCPUs.", "The learned potential PET-OMat, finite-difference Hessian to precondition DFT's relaxation (2 atoms): 11 s on 4 vCPUs (AMD EPYC).", "VASP, rev-vdW-DF2 relaxation (2 atoms, 5×5×5 k-mesh, 2 steps): 18 s on 16 vCPUs (AMD EPYC).", "VASP, rev-vdW-DF2 single point with band energies (2 atoms, 6×6×6 k-mesh, bands at 91 k-points): 27 s on 16 vCPUs (AMD EPYC).", "Together these used 27 vCPU-minutes."]}}